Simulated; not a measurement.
{"formula": "CsRbCaBr4", "space_group": "I4mm", "property": "Bader charges", "method": {"name": "r²SCAN+rVV10, with Bader's analysis of the density", "program": "our DFT code", "known_error": "In our tests on over 100 crystals, our DFT code's and VASP's mean charges of an element differed by 0.01 e in the median, and by about 0.3 e at most, in perchlorates, where our DFT code's match a calculation with all the electrons."}, "notes": ["A Bader charge is not an oxidation state: in a salt it's usually smaller, and in an alloy it also counts how the atoms share the space.", "Our own script averages the atoms' charges, and gives any maximum of the density on a bond between two like atoms of a non-metal or metalloid to those atoms.", "The remaining notes are on the crystal's structure and ground state.", "The gap of a halide in r²SCAN+rVV10 is typically 25 to 35% too narrow, by our tests."], "structure": {"cell": {"a": 5.592, "c": 17.548}, "sites": [["Cs", "2a", 0, 0, 0], ["Rb", "2a", 0, 0, 0.281], ["Ca", "2a", 0, 0, 0.64], ["Br", "2a", 0, 0, 0.4761], ["Br", "2a", 0, 0, 0.8027], ["Br", "4b", 0, 0.5, 0.1441]], "relaxed_in": "r²SCAN+rVV10", "starting_structure": "a calculated one from the Alexandria database"}, "values": {"mean_charges_e": {"Cs": 0.86, "Rb": 0.88, "Ca": 1.54, "Br": -0.82}, "mean_basin_volumes_Å3": {"Cs": 40.4, "Rb": 31.7, "Ca": 13.0, "Br": 43.8}}, "ground_state": {"method": "r²SCAN+rVV10", "program": "our DFT code", "energy_above_hull_meV_per_atom": 27, "magnetic_order": "none"}, "notes_on_the_results": {"notes": ["The basins leave out 5% of the cell, where the density is under 0.001 electrons per bohr³."]}, "run_times": {"this_property": ["Our DFT code, r²SCAN+rVV10 single point with Bader charges (7 atoms, 147 k-points): 18 s on 4 vCPUs (Intel Xeon)."]}}